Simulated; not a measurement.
{"formula": "NiPtF6", "space_group": "R-3", "property": "phonon spectrum", "method": {"name": "harmonic phonons by finite displacements in r²SCAN+U", "program": "The DFT code for the forces and phonopy 4.13 for the interpolation, with our own scripts for the force constants and sums", "known_error": "In our tests of r²SCAN on magnetic insulators, mostly with a U, the highest optical frequency at Γ, without any longitudinal shift, was typically 1% from the measured one and at worst 35% (17 crystals), and the entropy, which lacks the spins' part, up to 22% too low (4)."}, "notes": ["The force constants are from frozen waves at 8 distinct wavevectors, on a superlattice that is at least 14 Å across.", "The LO–TO splitting is from Born charges and ε∞ found by perturbation theory with PBEsol+U, on the crystal as relaxed in PBEsol+U, with a U of 6.2 eV on Ni, so the longitudinal modes and the highest frequency are less sure than the rest.", "The optical frequencies at Γ are without the shift of the longitudinal modes.", "The sums over the modes are given whether or not the crystal survives to each temperature, and leave out anharmonicity, thermal expansion and the spins' part.", "An instability between the calculated wavevectors could be missed, as could a weak one to a uniform strain.", "The Debye temperature is that of a Debye spectrum with the same mean frequency, and can lie far from the usual one, which rests on the sound waves.", "The dispersion's lines are in the reciprocal axes of the conventional cell, and run from Γ up to the wave that doubles the primitive cell. A point with * is interpolated, which is least sure for the lowest branches, and can make a real mode imaginary. At ζ = 0 the longitudinal modes have their shift for that direction.", "Wavevectors q are in the reciprocal axes of the conventional cell.", "The values leave out spin–orbit coupling.", "The remaining notes are on the crystal's structure and ground state.", "In our tests on five chlorides and bromides, the gap in r²SCAN with a U was up to 1.5 eV too narrow. We have tested no fluoride, whose gap may be several eV too narrow.", "With spin–orbit coupling a gap in r²SCAN+U is usually too narrow, so it needn't be nearer the real one than the gap without.", "r²SCAN+U can choose the wrong magnetic order, or give one to a crystal that really has none."], "structure": {"cell": {"a": 4.925, "c": 13.67}, "sites": [["Ni", "3a", 0, 0, 0], ["Pt", "3b", 0, 0, 0.5], ["F", "18f", 0.0061, 0.35, 0.2492]], "relaxed_in": "r²SCAN+U (U = 2.4 eV on Ni)", "starting_structure": "a measured one from the Crystallography Open Database"}, "values": {"has_imaginary_modes": false, "highest_frequency_cm-1": 645, "optical_frequencies_at_gamma_cm-1": [157, 157, 208, 208, 214, 227, 227, 237, 253, 263, 282, 282, 366, 374, 374, 566, 567, 567, 582, 582, 612], "highest_longitudinal_frequency_at_gamma_cm-1": 639, "frequencies_at_zone_boundary_cm-1": {"q = (0, 1/2, 1)": [74, 75, 103, 122, 138, 177, 186, 194, 204, 242, 246, 261, 277, 277, 294, 364, 375, 387, 567, 572, 582, 583, 598, 613], "q = (0, 0, 3/2)": [93, 93, 118, 118, 125, 163, 181, 181, 208, 238, 238, 258, 331, 331, 336, 336, 338, 340, 555, 555, 595, 595, 610, 645], "q = (1/2, 0, 1/2)": [95, 100, 117, 118, 121, 138, 159, 196, 220, 224, 249, 272, 315, 322, 327, 333, 354, 355, 556, 559, 592, 595, 612, 634]}, "dispersion_cm-1": {"(ζ, 0, 0)": {"ζ = 0": [0, 0, 0, 157, 157, 208, 214, 217, 227, 228, 237, 253, 263, 282, 282, 366, 374, 387, 566, 567, 583, 583, 612, 634], "ζ = 3/8*": [68, 70, 101, 136, 138, 153, 182, 195, 210, 232, 254, 265, 283, 305, 332, 338, 359, 375, 561, 565, 587, 589, 610, 628], "ζ = 3/4": [58, 92, 113, 130, 133, 160, 177, 198, 205, 231, 248, 263, 284, 321, 332, 340, 343, 376, 557, 571, 582, 595, 608, 631], "ζ = 9/8*": [64, 70, 106, 131, 138, 176, 188, 191, 207, 236, 242, 261, 298, 300, 333, 339, 361, 367, 560, 564, 588, 591, 609, 637], "ζ = 3/2": [74, 75, 103, 122, 138, 177, 186, 194, 204, 242, 246, 261, 277, 277, 294, 364, 375, 387, 567, 572, 582, 583, 598, 613]}, "(ζ, ζ, 0)": {"ζ = 0": [0, 0, 0, 157, 157, 208, 214, 217, 227, 228, 237, 253, 263, 282, 282, 366, 374, 387, 566, 567, 583, 583, 612, 634], "ζ = 1/6*": [40, 70, 77, 140, 147, 169, 192, 201, 211, 231, 256, 256, 270, 307, 319, 349, 360, 380, 561, 569, 583, 588, 611, 629], "ζ = 1/4": [58, 97, 107, 131, 135, 142, 179, 194, 206, 239, 261, 265, 267, 325, 329, 335, 350, 379, 557, 572, 583, 593, 610, 627], "ζ = 1/3*": [76, 96, 102, 129, 136, 145, 176, 190, 201, 247, 260, 263, 271, 308, 311, 346, 369, 378, 558, 575, 582, 591, 606, 621], "ζ = 1/2": [74, 75, 103, 122, 138, 177, 186, 194, 204, 242, 246, 261, 277, 277, 294, 364, 375, 387, 567, 572, 582, 583, 598, 613]}, "(0, 0, ζ)": {"ζ = 0": [0, 0, 0, 157, 157, 208, 208, 227, 227, 232, 237, 255, 263, 282, 282, 374, 374, 375, 567, 567, 583, 583, 612, 639], "ζ = 3/8*": [25, 25, 39, 153, 153, 204, 204, 219, 228, 228, 231, 256, 278, 287, 287, 371, 371, 372, 567, 567, 583, 583, 612, 639], "ζ = 3/4*": [52, 52, 75, 143, 143, 194, 194, 200, 220, 233, 233, 258, 300, 300, 301, 363, 363, 365, 564, 564, 586, 586, 611, 641], "ζ = 9/8*": [77, 77, 107, 129, 129, 178, 185, 185, 211, 237, 237, 258, 316, 316, 322, 350, 350, 354, 558, 558, 592, 592, 610, 644], "ζ = 3/2": [93, 93, 118, 118, 125, 163, 181, 181, 208, 238, 238, 258, 331, 331, 336, 336, 338, 340, 555, 555, 595, 595, 610, 645]}}, "density_of_states": {"bin_width_cm-1": 40, "percent_of_modes": [1, 5, 7, 10, 11, 7, 12, 8, 8, 7, 0, 0, 0, 2, 15, 8, 0]}, "mean_frequency_cm-1": 314, "mean_frequency_by_element_cm-1": {"Ni": 230, "Pt": 199, "F": 347}, "debye_temperature_of_the_mean_frequency_K": 602, "widest_gap_cm-1": 168, "branch_groups": [{"branches": 18, "range_cm-1": [0, 387], "kinetic_energy_percent": {"F": 69, "Ni": 16, "Pt": 14}}, {"branches": 6, "range_cm-1": [555, 645], "kinetic_energy_percent": {"F": 92}}], "zero_point_energy_meV_per_atom": 58.4, "vibrational_free_energy_meV_per_atom": {"50 K": 58, "100 K": 56, "200 K": 45, "298 K": 27, "600 K": -69, "1000 K": -252}, "vibrational_entropy_J_per_K_mol_atoms": {"50 K": 1.6, "100 K": 5.8, "200 K": 14.8, "298 K": 22.1, "600 K": 37.6, "1000 K": 49.8}, "isochoric_heat_capacity_J_per_K_mol_atoms": {"50 K": 3.5, "100 K": 9.2, "200 K": 16.6, "298 K": 20.1, "600 K": 23.5, "1000 K": 24.4}, "isochoric_specific_heat_at_298_K_J_per_g_K": 0.437, "mean_on_site_force_constant_N_per_m": {"Ni": 219, "Pt": 828, "F": 170}, "rms_displacement_along_one_axis_at_298_K_Å": {"Ni": 0.082, "Pt": 0.074, "F": 0.106}, "rms_displacement_along_one_axis_at_0_K_Å": {"Ni": 0.04, "Pt": 0.029, "F": 0.06}, "rms_displacement_by_axis_at_298_K_Å": {"Ni": {"c": 0.079, "perpendicular to c": 0.084}, "Pt": {"c": 0.071, "perpendicular to c": 0.075}, "F": {"c": 0.11, "perpendicular to c": 0.103}}}, "ground_state": {"method": "r²SCAN+U", "program": "dft", "energy_above_hull_meV_per_atom": 0, "magnetic_order": "ferromagnetic"}, "notes_on_the_results": {"notes": ["The zone's boundary is listed only where a wave doubles the cell. The softest mode there has 60% of its kinetic energy on Pt, 25% on F and 15% on Ni.", "The forces are those of its calculated ferromagnetic order at 0 K."]}, "run_times": {"this_property": ["r²SCAN+U single point (8 atoms, 256 k-points, spin-polarised): 17 s on 4 vCPUs (AMD EPYC).", "r²SCAN+U single point, 90 runs (spin-polarised): from 15 s (8 atoms, 256 k-points) to 80 s (32 atoms, 64 k-points) on 16 vCPUs (AMD EPYC), summing to 64 min.", "PBEsol+U single point, 2 runs (8 atoms, spin-polarised): 7 s (100 k-points) and 12 s (432 k-points) on 4 vCPUs (AMD EPYC).", "PBEsol+U relaxation (8 atoms, 100 k-points, spin-polarised, 6 steps): 10 s on 4 vCPUs (AMD EPYC).", "PBEsol+U single point with band energies, 3 runs (8 atoms, 432 k-points, spin-polarised): from 10 s (bands at 30 k-points) to 14 s (bands at 138 k-points) on 4 vCPUs (AMD EPYC), summing to 35 s.", "PBEsol+U DFPT permittivity and Born charges with their ground state (8 atoms, 196 k-points, 256-point k-mesh for the field's response in a reduced basis, 840-point k-mesh for the sum of the electric susceptibility, spin-polarised): 2.0 min on 16 vCPUs (AMD EPYC).", "phonopy, phonon spectrum and thermal properties from given force constants (8 atoms): 4 s on 4 vCPUs (AMD EPYC).", "phonopy, phonon density of states from given force constants (8 atoms): 3 s on 4 vCPUs (AMD EPYC).", "phonopy, phonon dispersion from given force constants (8 atoms): 2 s on 4 vCPUs (AMD EPYC).", "Together these used 18 vCPU-hours."]}}